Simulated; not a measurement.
{"formula": "TaV(PO4)3", "space_group": "R3c", "property": "relaxed structure and formation energy", "method": {"name": "r²SCAN+U (U = 1 eV on V)", "program": "dft", "known_error": "On oxides and halides with a U in our tests, it missed measured formation enthalpies by 0.03 eV per atom and volumes by 1% on average. Its competing phases and elements may have used any of our builds. Put on one zero, their energies agreed within 0.13 meV per atom in nine of ten, but about one magnetic run in fifty ended in another state."}, "notes": ["The values with spin–orbit coupling rest on a further run, with no atom moved and the spins started along c. All the others leave it out.", "The hull is built from a list of measured and predicted phases of these elements, in the same method. Most of those were relaxed by a learned potential and then loosely by DFT, which in a few left the potential's cell as it was.", "The energies of the metals with a U, and of O₂, F₂ and Cl₂, each have a shift that is fitted to measured formation enthalpies.", "A label such as O1 counts that element's sites, in the structure's order.", "The formation energy is relative to bcc Ta, V's fitted energy, black P (measured enthalpies usually start from red P or else from white P, which lies higher) and O₂'s fitted energy.", "Our list of phases has no other structure of this formula, so none was compared.", "In our tests on six oxides and oxyhalides of Ti or V with one d electron, the gap in r²SCAN with a U was 0.1 to 0.7 eV too narrow in three, but about 0.8 too wide in the three whose measured gaps are only 0.1 to 0.2 eV.", "r²SCAN+U can choose the wrong magnetic order, or give one to a crystal that really has none.", "A U can give moments to a compound with one d electron that really has none, as it does the metal SrVO₃, and VO₂, whose ions really pair."], "caution": "Some of these results are doubtful; see the notes after them.", "values": {"formation_energy_eV_per_atom": -2.661, "energy_above_hull_meV_per_atom": 0, "band_gap_eV": 1.0, "gap_is_direct": true, "least_direct_gap_eV": 1.0, "density_g_per_cm3": 3.72, "volume_Å3_per_atom": 13.57, "magnetic_order": "ferromagnetic", "kind_of_order_is_decided_in_this_method": false, "net_moment_μB_per_formula_unit": 1.0, "formation_energy_with_spin_orbit_eV_per_atom": -2.66, "band_gap_with_spin_orbit_eV": 0.98, "dimensions_of_bonding": 3, "is_polar": true, "nearest_neighbours_Å": {"P–O": 1.51, "V–O": 1.9, "Ta–O": 1.94}, "neighbours": {"Ta": "6 O (3 at 1.94 and 3 at 1.97 Å) [TaO₆ octahedron]", "V": "6 O (3 at 1.90 and 3 at 1.93 Å) [VO₆ octahedron]", "P": "4 O at 1.51 to 1.55 Å", "O1 and O3": "1 P at 1.54 to 1.55 Å and 1 Ta at 1.94 to 1.97 Å (P–O–Ta 152 to 157°)", "O2 and O4": "1 P at 1.51 to 1.52 Å and 1 V at 1.90 to 1.93 Å (P–O–V 150 to 155°)"}, "lowest_mixture_of_other_formulas": [{"formula": "Ta3V(PO4)6", "space_group": "R3", "share_of_atoms": 0.667, "formation_energy_eV_per_atom": -2.773, "structure_is_by_analogy": true}, {"formula": "VP2O7", "space_group": "P-1", "share_of_atoms": 0.196, "formation_energy_eV_per_atom": -2.462, "structure_is_from": "Alexandria"}, {"formula": "VO(PO4)", "space_group": "P4/n", "share_of_atoms": 0.137, "formation_energy_eV_per_atom": -2.397, "structure_is_from": "the Materials Project"}], "energy_above_that_mixture_meV_per_atom": 0}, "structure": {"cell": {"a": 8.6, "c": 21.62}, "sites": [["Ta", "6a", 0, 0, -0.0014], ["V", "6a", 0, 0, 0.2181], ["P", "18b", 0.0561, 0.3777, 0.2775], ["O", "18b", 0.0201, 0.1931, 0.5531], ["O", "18b", 0.0357, 0.1933, 0.27], ["O", "18b", 0.1565, 0.4661, 0.6166], ["O", "18b", 0.1657, 0.467, 0.335]], "relaxed_in": "r²SCAN+U (U = 1 eV on V)", "before_relaxation": {"source": "a guess, made by putting other elements into another crystal's structure, and relaxing or resizing it with learned potentials", "space_group": "R3c", "cell": {"a": 8.598, "c": 21.815}, "sites": [["Ta", "6a", 0, 0, 0], ["V", "6a", 0, 0, 0.2167], ["P", "18b", 0.0568, 0.3788, 0.2775], ["O", "18b", 0.0286, 0.1967, 0.5541], ["O", "18b", 0.0371, 0.1959, 0.2675], ["O", "18b", 0.1557, 0.4636, 0.6192], ["O", "18b", 0.1727, 0.4659, 0.3332]]}}, "notes_on_the_results": {"notes": ["A learned potential took the relaxation's first steps, and DFT finished it. Its relaxation looked for no distortion of lower symmetry, except any that an order of spins or orbitals brings. A separate calculation of its harmonic phonons, in the same method, gave an imaginary mode. That may mean that the crystal would distort at 0 K, but in a metal or a magnet it can also be only an error of that calculation. These values are for the structure as given.", "The lowest orders that were compared lie within 1 meV per magnetic atom of each other, so in this method the crystal would order only below about 10 K, if at all, unless other pairs of spins couple more strongly.", "Through its 6 O, Ta shares corners with 6 P. Through its 6 O, V shares corners with 6 P. Through its 4 O, P shares corners with 2 Ta and 2 V.", "The relaxed crystal is itself among the listed phases, one built by analogy with a form of TiVP₃O₁₂.", "The magnetic order is undecided, since the lowest states are too close to rank with confidence.", "The gap depends on the order: in r²SCAN+U and on the same k-points, another state, with opposed spins and no net moment, has a gap that is 0.15 eV wider.", "Occupations of the d shells' natural orbitals, out of 1 for each spin, with U = 1 eV on V: V, majority 0.98, 0.30 × 2, 0.22 × 2 and minority 0.27 × 2, 0.17 × 2, 0.12.", "The electrons with a U may settle in several states, and this is the lowest that a search found in this cell.", "The band gap is direct, at Γ. Both edges of the gap belong to the majority spin."]}, "run_times": {"relaxation_and_ground_state": ["The learned potential PET-OMat, first guess at the structure, which DFT may not use (34 atoms): 12 s on 4 vCPUs (AMD EPYC).", "r²SCAN+U single point, 6 runs (34 atoms): from 19 s (3×3×3 k-mesh, light settings) to 44 s (3×3×3 k-mesh, spin-polarised) on 4 vCPUs (AMD EPYC), summing to 3.1 min.", "r²SCAN+U single point, 7 runs (spin-polarised): from 15 s (34 atoms, 3×3×3 k-mesh, light settings) to 3.6 min (68 atoms, 54 k-points) on 16 vCPUs (AMD EPYC), summing to 7.8 min.", "r²SCAN+U search for the lowest filling of the orbitals, 2 runs (34 atoms, 9 k-points, spin-polarised, light settings): 28 s to 5.3 min each on 4 vCPUs (AMD EPYC).", "r²SCAN+U relaxation (34 atoms, 50 k-points, spin-polarised, 7 steps): 41 s on 16 vCPUs (AMD EPYC).", "r²SCAN+U single point with band energies, 3 runs (34 atoms, spin-polarised): from 19 s (16 k-points, bands at 9 k-points) to 52 s (108 k-points, bands at 35 k-points) on 16 vCPUs (AMD EPYC), summing to 1.8 min.", "r²SCAN+U+SOC single point with band energies (34 atoms, 16 k-points, bands at 9 k-points): 2.7 min on 16 vCPUs (AMD EPYC).", "Together these used 4.1 vCPU-hours."]}}